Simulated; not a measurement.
{"formula": "KSc(SO4)2", "space_group": "C2/m", "property": "band gap", "method": {"name": "HSE06, without phonons or spin–orbit coupling, but for the values that name the coupling", "program": "dft"}, "notes": ["Coordinates of k are in the reciprocal axes of the conventional cell."], "caution": "The crystal's structure or ground state is in some doubt; see the notes after the results.", "structure": {"cell": {"a": 8.487, "b": 5.296, "c": 7.924, "beta": 94.02}, "sites": [["K", "2a", 0, 0, 0], ["Sc", "2c", 0, 0, 0.5], ["S", "4i", 0.3664, 0, 0.7127], ["O", "4i", 0.2352, 0, 0.5792], ["O", "4i", 0.3127, 0, 0.8818], ["O", "8j", 0.0346, 0.2726, 0.3135]], "relaxed_in": "r²SCAN", "starting_structure": "a calculated one from the Materials Project"}, "values": {"band_gap_eV": 6.49, "gap_type": "direct", "valence_top_at": "zone-boundary point k = (1, 0, 0)", "conduction_bottom_at": "zone-boundary point k = (1, 0, 0)", "least_direct_gap_eV": 6.49, "band_gap_with_spin_orbit_eV": 6.49}, "ground_state": {"method": "r²SCAN", "program": "dft", "energy_above_hull_meV_per_atom": 0, "band_gap_eV": 4.99, "magnetic_order": "none"}, "notes_on_the_results": {"notes": ["The valence bands are as high at the zone-boundary point k = (0, 0, 0.5), to within 0.01 eV.", "Spin–orbit coupling doesn't change the gap in r²SCAN on this structure, and so is taken not to change HSE06's.", "The remaining notes are on the crystal's structure and ground state.", "Learned potentials relaxed some other structures of this formula and put them higher, and DFT didn't calculate them, so one may still be lower."], "on_the_method": {"known_error": "In our tests on 19 crystals other than halides to which it gave over 6 eV, HSE06 missed the measured gap, mostly an edge of absorption, by 0.65 eV on average, and was usually too narrow."}}, "run_times": {"this_property": ["HSE06 single point with band energies (12 atoms, 30 k-points, bands at 6 k-points): 6 s on 16 vCPUs (AMD EPYC).", "r²SCAN+SOC single point with band energies (12 atoms, 48 k-points, with a search for the band edges over many further k-points): 15 s on 16 vCPUs (Intel Xeon).", "Together these used 5.6 vCPU-minutes.", "Of these, the runs added for a study of the band edges with spin–orbit coupling (methods run: r²SCAN+SOC) used 4.0 vCPU-minutes.", "A calculation may also rest on runs that weren't added for it."]}}